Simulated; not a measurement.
{"formula": "Pd8Bi2Se", "space_group": "Immm", "property": "optical response and colour of a metal", "method": {"name": "r²SCAN", "program": "dft", "known_error": "In our tests on 21 metals, its reflectance near 633 nm missed the measured one by 4 percentage points in the median, but by 19 to 28 in copper, TiN and AuAl₂, and in an earlier test by 38 in VN."}, "notes": ["The spectrum is that of independent particles, without local fields or spin–orbit coupling. The free electrons' damping isn't calculated, but taken as 0.1 eV. The transitions between bands are smeared by 0.1 eV, and their lifetimes, which would smooth peaks and dips, are left out.", "A reflectance is a flat surface's at normal incidence, and the colour is that of its mirror reflection in daylight. They and ε are means over polarisations. The film is free-standing and has that mean ε, and the sunlight is AM1.5G. The sphere is far smaller than the wavelength, and a value for a range is a mean over photon energy.", "The lowest plasmon is taken as the first energy at which ε₁ rises through zero with an ε₂ under 2, or under 5 if that zero is sharp."], "structure": {"cell": {"a": 4.615, "b": 6.094, "c": 13.726}, "sites": [["Pd", "4g", 0, 0.2329, 0], ["Pd", "4i", 0, 0, 0.1889], ["Pd", "8l", 0, 0.244, 0.3634], ["Bi", "4j", 0.5, 0, 0.3241], ["Se", "2b", 0, 0.5, 0.5]], "relaxed_in": "r²SCAN", "starting_structure": "a calculated one from the Alexandria database"}, "values": {"unscreened_plasma_energy_of_free_electrons_eV": 3.68, "least_unscreened_plasma_energy_over_polarisations_eV": 2.54, "polarisation_of_plasmon_and_onset": "along a", "lowest_plasmon_eV": null, "interband_onset_eV": null, "reflectance_percent": {"450 nm": 46, "550 nm": 53, "633 nm": 59, "650 nm": 59}, "permittivity_at_633_nm": {"ε1": -5.2, "ε2": 19}, "interband_ε2": {"0.5 eV": 66, "0.75 eV": 44, "1 eV": 36, "1.25 eV": 29, "1.5 eV": 24, "2 eV": 18, "3 eV": 12, "5 eV": 6.4}, "plasmonic_quality_−ε1/ε2_at_633_nm": 0.28, "colour_CIELAB": {"L*": 78, "a*": 2, "b*": 8, "C*": 8}, "sunlight_absorbed_by_an_opaque_piece_percent": 41, "daylight_through_a_10_nm_film_percent": 29, "width_of_hyperbolic_range_eV": 0.0, "absorption_of_a_small_sphere_in_water_um2_per_um3": {"400 to 700 nm": 19, "700 to 1350 nm": 5.3}, "mean_interband_ε2_from_800_to_2500_nm": 37}, "ground_state": {"method": "r²SCAN", "program": "dft", "energy_above_hull_meV_per_atom": 64, "magnetic_order": "none"}, "notes_on_the_results": {"notes": ["The free electrons' plasma energy is 3.68 eV (4.3 along a, 4.0 along b and 2.5 along c). The plasmon is given for light polarised along a, where the crystal conducts best. That polarisation's ε₁ first rises through zero at 2.41 eV, but with an ε₂ of 12 that is too damped to count as a plasmon. That polarisation has no plasmon up to 24 eV.", "For light polarised along a, the ε₂ of the transitions between bands is already over 1 at 0.3 eV, the lowest energy that is looked at, so no onset is given.", "At 633 nm, depending on the polarisation, it reflects 58% along a, 55% along b and 63% along c, a contrast of 8 points.", "The absorption of a small sphere of it in water has no strong, clear peak between 0.5 and 5 eV, but rises to 70 μm² per μm³ by 5 eV. The sphere's plasmon needs ε₁ near −3.5 and a small ε₂.", "From 2.42 eV to 3.24 eV, ε₁ is negative for one polarisation and positive for another, and that is the widest of several such stretches. But to count as hyperbolic it has to be larger in size than ε₂ in both, and no such range is 0.05 eV wide. Within that stretch it comes nearest at 2.85 eV, where ε is 2.3 + 12i along a, −0.14 + 11i along b and −1.9 + 9.9i along c."]}, "run_times": {"this_property": ["r²SCAN single point with independent-particle optics (11 atoms, 320 k-points, 160-point k-mesh for the optics, 195 bands, k·p interpolation between the k-points): 3.5 min on 4 vCPUs (Intel Xeon)."]}}